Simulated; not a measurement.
{"formula": "Pd9Zn2Sb", "space_group": "P4/mmm", "property": "electric field gradients and quadrupole couplings", "method": {"name": "r²SCAN", "program": "our DFT code", "known_error": "In our tests on 74 crystals, 83 quadrupole couplings of various elements lay typically 10% from the measured ones, and within 25% four times in five, though small ones can be far off."}, "notes": ["The gradients are for atoms at rest. Vzz is the tensor's principal value of largest size. A coupling is the size of eQVzz/h, for the isotope's tabulated quadrupole moment Q (Stone, IAEA, INDC(NDS)-0833, 2021). A site's number counts its element's sites in the structure's order.", "Spin–orbit coupling is left out, which can move the gradients at and beside Sb. In our tests it moved some heavy elements' by next to nothing, and Bi's in Bi₂Se₃ by over half."], "caution": "Some of these results are doubtful; see the notes after them.", "structure": {"cell": {"a": 3.944, "c": 11.65}, "sites": [["Pd", "1a", 0, 0, 0], ["Pd", "2e", 0, 0.5, 0.5], ["Pd", "2g", 0, 0, 0.337], ["Pd", "4i", 0, 0.5, 0.1742], ["Zn", "2h", 0.5, 0.5, 0.3404], ["Sb", "1c", 0.5, 0.5, 0]], "relaxed_in": "r²SCAN", "starting_structure": "a calculated one from the Alexandria database"}, "values": {"sites": {"Pd1": {"Vzz_1e21_V_per_m2": -7.41, "asymmetry": 0.0, "isotope": "105Pd", "quadrupole_coupling_size_MHz": 118, "highest_NQR_line_MHz": 35.5}, "Pd2": {"Vzz_1e21_V_per_m2": -0.73, "asymmetry": 0.77, "isotope": "105Pd", "quadrupole_coupling_size_MHz": 11.7, "highest_NQR_line_MHz": 3.21}, "Pd3": {"Vzz_1e21_V_per_m2": -1.15, "asymmetry": 0.0, "isotope": "105Pd", "quadrupole_coupling_size_MHz": 18.3, "highest_NQR_line_MHz": 5.5}, "Pd4": {"Vzz_1e21_V_per_m2": -5.44, "asymmetry": 0.15, "isotope": "105Pd", "quadrupole_coupling_size_MHz": 86.8, "highest_NQR_line_MHz": 25.9}, "Zn": {"Vzz_1e21_V_per_m2": 0.21, "asymmetry": 0.0, "isotope": "67Zn", "quadrupole_coupling_size_MHz": 0.633, "highest_NQR_line_MHz": 0.19}, "Sb": {"Vzz_1e21_V_per_m2": 1.21, "asymmetry": 0.0, "Vzz_axis": "along c", "isotope": "121Sb", "quadrupole_coupling_size_MHz": 15.9, "highest_NQR_line_MHz": 4.77}}}, "ground_state": {"method": "r²SCAN", "program": "our DFT code", "energy_above_hull_meV_per_atom": 55, "magnetic_order": "none"}, "notes_on_the_results": {"notes": ["At Sb, a coarser mesh of k-points changes the gradient by 7%.", "By Löwdin's projections, Sb's p orbital along the axis of Vzz holds 1.04 electrons, and the two across it 1.03 each on average. These counts move charge from anions to cations, so they compare only between sites with like neighbours, and to about 0.03 electron. In our tests an imbalance of under 0.2 electron followed the gradient poorly.", "The gradient at Pd1, Pd2, Pd3 and Pd4 is what is left of large parts that cancel. In our repeats of gradients over 0.3 × 10²¹ V/m² that passed our other checks, our DFT code's and VASP's sizes differed by over a quarter at 3 of 36 sites of Pd and 12 of 55 of Pt.", "At Pd1, Pd2, Pd3, Pd4 and Zn, a coarser mesh of k-points may change the gradient by up to a quarter, or by 0.04 × 10²¹ V/m² where it is small."]}, "run_times": {"this_property": ["Our DFT code, r²SCAN single point with electric field gradients (12 atoms, 1,014 k-points): 13 s on 16 vCPUs (AMD EPYC).", "Our DFT code, r²SCAN single point with electric field gradients (12 atoms, 486 k-points): 41 s on 4 vCPUs (Intel Xeon).", "Our DFT code, r²SCAN single point (12 atoms, 486 k-points): 60 s on 4 vCPUs (Intel Xeon).", "Together these used 10 vCPU-minutes."]}}